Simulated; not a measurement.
{"title": "On MgCl₂(10-14), one Mg atom takes 2 C₂H₅ in exchange for the surface's halide", "sort": "ligand exchange", "process": "A model of a step in thermal atomic layer etching. Materials and reagents are varied systematically, so this pair needn't be a known or workable etch.", "surface": "MgCl₂(10-14). The reacting atom is one of the top Mg atoms, chosen for its low coordination. It starts with 5 Cl as neighbours, of which no Cl is terminal.", "notation": "Each energy is that of its equation's right side less the left, so it's negative where energy is released. What isn't in square brackets is a gas.", "series": [{"series": "On chlorides, heavier halides and chlorinated surfaces, a metal atom takes 2 C₂H₅ in exchange for the surface's halide", "what_changes": "the surface", "here": "MgCl₂(10-14)"}, {"series": "On the (10-14) face of a dichloride of the CdCl₂ type, a metal atom takes 2 C₂H₅ in exchange for the surface's halide", "what_changes": "the compound", "here": "MgCl₂"}, {"series": "On MgCl₂(10-14), one Mg atom takes 2 of an anionic ligand in exchange for the surface's halide", "what_changes": "the ligand", "here": "C₂H₅"}, {"series": "On MgCl₂(10-14), one Mg atom takes one C₂H₅ after another", "what_changes": "their number", "here": 2}, {"series": "On chlorides, heavier halides and chlorinated surfaces, a metal atom takes as many C₂H₅ as its valence", "what_changes": "the surface", "here": "MgCl₂(10-14)"}], "method": {"slab": "The slab was cut from the crystal, at r²SCAN+rVV10's lattice, as a stoichiometric and nonpolar one whose ending the learned potential PET-MAD chose. Both its sides were relaxed in r²SCAN+rVV10 before its lowest atoms were held. For this record DFT relaxed all but the 18 held atoms of the slab's 72 (Mg₂₄Cl₄₈), in a periodic cell of 13.03 by 13.03 Å at 113° (1.56 nm²) that is 27.5 Å high.", "dft": "Plane-wave PAW DFT in our DFT code, with a cutoff of 570 eV (around which the plane waves fade out), the Γ point alone, Gaussian smearing of 0.02 eV and a dipole correction. Each gas is one molecule in a box, at the same cutoff. Structures were converged on r²SCAN+rVV10's own forces, to 0.03 eV/Å unless a doubt says otherwise, by our optimiser, in which a learned potential only chooses the next point. Each energy is then a single point with a search for lower electronic states, magnetic ones included. The values in HSE06-D3(BJ), rev-vdW-DF2, RPBE and ωB97M-V are such single points on r²SCAN+rVV10's structures, and not those methods' own minima or saddles. RPBE has no dispersion term, so can put a state that dispersion binds, as it does a large adsorbed molecule, far too high.", "search": "Each changed surface was searched with the potential PET-MAD-S 1.6, learned from r²SCAN without spin, with D3(BJ) added, in 144 to 480 relaxations from random starts, short hot dynamics, ligands placed anew and hops of anions. Only forms in which every ligand is whole and bonded to the reacting atom, and no other metal atom has moved by over 1.6 Å, were counted. Those counts include a deeper search, from new starts and with more moves of anions, for the surface with 2 C₂H₅ on its Mg atom and 2 Cl fewer and the surface without its Mg atom and 2 Cl. The vacancy was also searched without the limit on moves, which gained 0.1 eV at most. Molecules' shapes and spins were searched with the learned potential OrbMol-v2. DFT relaxed the lowest one or few of each, and its own lowest is given. A lower form may exist.", "crystal": "The bulk crystal is MgCl₂ in the space group R-3m, relaxed in r²SCAN+rVV10, with a 7×7×7 mesh of k-points."}, "known_errors": ["This sort missed our check against the temperatures at which chlorosilanes and TiCl₄ begin to etch fluoride powders, which tests only an order. Over 17 cases, the energy of an atom's whole removal from one flat face in r²SCAN+rVV10 put 28 of 38 like pairs (74%) in the measured order, where the mark was 75% and chance gives 50%. Those cases rest on seven slabs, and no other ligand or sort of surface was tested.", "A search with twice the effort and another seed led DFT to a form of one of the changed surfaces over 0.1 eV lower in 11 of 46 repeated cases (by up to 1.33 eV). Those repeats were made without any deeper search. On halides, slabs with 1.5 to 2.1 times the atoms changed 12 cases' energies by 0.076 eV on average (2.1% of their mean size), and by at most 0.22. VASP, on the same structures and where it found the same total moments, changed 26 cases' energies by 0.035 eV on average (1.3% of their mean size), and by at most 0.18. A finer k-mesh changed 24 cases' energies by 0.007 eV on average (0.2% of their mean size), and by at most 0.08.", "With two or more ligands on the atom, one search alone can miss a far lower form. ", "Molecules and crystals passed our check of the changes between like cases, against measured or tabulated enthalpies, which include the vibrations that these energies lack. r²SCAN+rVV10's mean errors, with their shares of the enthalpies' mean size, were 0.17 eV (5%) for 19 sublimations of halides, 0.10 eV (9%) for 13 gaseous dimers and adducts, 0.31 eV (33%) for 9 gas reactions that each exchange two to four F for Cl (half of it from InF₃ alone) and 0.33 eV (35%) for 4 reactions that form gaseous acetylacetonates. In the first two groups its values mostly lie above the enthalpies. On r²SCAN+rVV10's structures the four shares were 4, 8, 50 and 52% in HSE06-D3(BJ); 11, 10, 39 and 46% in rev-vdW-DF2; 43, 42, 41 and 53% in RPBE; 4, 5, 35 and 24% in ωB97M-V.", "Energies are electronic ones, extrapolated to no smearing, with no zero-point, thermal or entropy terms and no spin–orbit coupling. They hold for this slab and coverage, and the slab's size wasn't varied for this case.", "These are differences between minima. No barrier was calculated, nor any decomposition of the ligands, and each gas is the one written molecule, though some would condense or form larger ones."], "values": [{"quantity": "energy to take up the last ligand from its acid", "definition": "[the surface with 1 C₂H₅ on its Mg atom and 1 Cl fewer] + C₂H₆ → [the surface with 2 C₂H₅ on its Mg atom and 2 Cl fewer] + HCl", "eV": {"r²SCAN+rVV10": 2.98, "HSE06-D3(BJ)": 2.92, "rev-vdW-DF2": 2.84, "RPBE": 3.06, "ωB97M-V": 2.92}, "agreement": "The 4 methods with dispersion agree on the sign, and span 0.14 eV, or 5% of r²SCAN+rVV10's value. RPBE, without dispersion, has the same sign as r²SCAN+rVV10."}, {"quantity": "energy for the atom to leave with its ligands", "definition": "[the surface with 2 C₂H₅ on its Mg atom and 2 Cl fewer] → [the surface without its Mg atom and 2 Cl] + Mg(C₂H₅)₂", "eV": {"r²SCAN+rVV10": 2.52, "HSE06-D3(BJ)": 2.56, "rev-vdW-DF2": 2.15, "RPBE": 0.75, "ωB97M-V": 2.5}, "agreement": "The 4 methods with dispersion agree on the sign, and span 0.41 eV, or 16% of r²SCAN+rVV10's value. RPBE, without dispersion, has the same sign as r²SCAN+rVV10."}, {"quantity": "energy for the atom to leave as its plain halide", "definition": "[the starting surface] → [the surface without its Mg atom and 2 Cl] + MgCl₂", "eV": {"r²SCAN+rVV10": 3.39, "HSE06-D3(BJ)": 3.48, "rev-vdW-DF2": 3.07, "RPBE": 1.98, "ωB97M-V": 3.39}, "agreement": "The 4 methods with dispersion agree on the sign, and span 0.41 eV, or 12% of r²SCAN+rVV10's value. RPBE, without dispersion, has the same sign as r²SCAN+rVV10."}, {"quantity": "energy of the whole removal from this site", "definition": "[the starting surface] + 2 C₂H₆ → [the surface without its Mg atom and 2 Cl] + Mg(C₂H₅)₂ + 2 HCl", "eV": {"r²SCAN+rVV10": 8.43, "HSE06-D3(BJ)": 8.35, "rev-vdW-DF2": 7.77, "RPBE": 6.71, "ωB97M-V": 8.28}, "agreement": "The 4 methods with dispersion agree on the sign, and span 0.66 eV, or 8% of r²SCAN+rVV10's value. RPBE, without dispersion, has the same sign as r²SCAN+rVV10."}, {"quantity": "energy of the whole removal from the bulk crystal", "definition": "[one Mg atom's share of the bulk crystal] + 2 C₂H₆ → Mg(C₂H₅)₂ + 2 HCl", "eV": {"r²SCAN+rVV10": 7.75, "HSE06-D3(BJ)": 7.66, "rev-vdW-DF2": 7.12, "RPBE": 6.25, "ωB97M-V": 7.59}, "agreement": "The 4 methods with dispersion agree on the sign, and span 0.63 eV, or 8% of r²SCAN+rVV10's value. RPBE, without dispersion, has the same sign as r²SCAN+rVV10."}], "notes": ["In the search for the surface with 2 C₂H₅ on its Mg atom and 2 Cl fewer, the learned potential met a form 0.52 eV below its own lowest, in which a ligand broke up or bonded to another atom than a metal's, and which DFT didn't calculate. That potential is unreliable where electrons pass to such a metal: it put a hydride on ZrF₄ 2.2 eV lower with its H moved to an F, which in r²SCAN+rVV10 is 2.7 eV higher.", "With 2 C₂H₅, a form with a ligand on a neighbouring atom may lie lower."], "states": {"about": "All of these are r²SCAN+rVV10's, unless a key names another method. An atom's number is its place in the cell, and a bonded neighbour is any atom within about 1.3 times the sum of the covalent radii. A slab's gap and edges are those of the whole thin slab at its k-points, surface states and underside included, so they aren't the material's own. Where a molecule has no bound empty level, its LUMO is a state of its box. The dipole is the whole cell's, and is positive where its positive end is on top. Numbers differ from state to state. Positions are those of the reacting atom, its ligands and their bonded neighbours, or of the atoms around a vacancy, with the vacuum along +z.", "each": [{"state": "the starting surface", "formula": "Mg₂₄Cl₄₈", "bonded_neighbours_Å": {"Mg24": "Cl66 2.39, Cl61 2.39, Cl48 2.44, Cl58 2.56, Cl59 2.56"}, "bonds_that_tie_it_to_the_surface_Å": {"Mg24": [2.39, 2.39, 2.44, 2.56, 2.56]}, "bader_charges_e": {"Mg24": 1.74}, "gap_eV": {"r²SCAN+rVV10": 6.11, "HSE06-D3(BJ)": 6.69}, "band_edges_from_the_vacuum_eV": {"r²SCAN+rVV10": {"highest_filled": -7.84, "lowest_empty": -1.73}, "HSE06-D3(BJ)": {"highest_filled": -8.43, "lowest_empty": -1.74}}, "dipole_e_Å": 0.01, "positions_Å": "Mg24 9.83 1.74 13.87; Cl48 9.98 1.96 11.45; Cl58 9.31 4.24 13.98; Cl59 12.34 2.24 13.98; Cl61 10.53 -0.49 14.39; Cl66 7.51 1.51 14.39"}, {"state": "the surface with 1 C₂H₅ on its Mg atom and 1 Cl fewer", "formula": "Mg₂₄C₂H₅Cl₄₇", "other_starts_relaxed_by_dft_lie_higher_by_eV": [0.08, 0.08, 0.14], "bonded_neighbours_Å": {"Mg24": "C72 2.24, Cl61 2.42, Cl48 2.44, Cl58 2.52, Cl59 2.74"}, "bonds_that_tie_it_to_the_surface_Å": {"Mg24": [2.42, 2.44, 2.52, 2.74]}, "ligands'_bonds_to_metal_atoms_Å": ["C₂H₅: C72–Mg23 2.24, C72–Mg24 2.24"], "rise_from_its_starting_place_Å": -0.02, "bader_charges_e": {"Mg24": 1.73, "C72": -0.73, "sum over the ligands": -0.82}, "gap_eV": {"r²SCAN+rVV10": 4.57, "HSE06-D3(BJ)": 5.16}, "dipole_e_Å": 0.08}, {"state": "the surface with 2 C₂H₅ on its Mg atom and 2 Cl fewer", "formula": "Mg₂₄C₄H₁₀Cl₄₆", "other_starts_relaxed_by_dft_lie_higher_by_eV": [0.08, 0.08, 0.09], "bonded_neighbours_Å": {"Mg24": "H80 2.16, C71 2.17, C78 2.23, Cl59 2.48, Cl48 2.51"}, "bonds_that_tie_it_to_the_surface_Å": {"Mg24": [2.48, 2.51]}, "ligands'_bonds_to_metal_atoms_Å": ["C₂H₅: C71–Mg23 2.54, C71–Mg24 2.17", "C₂H₅: C78–Mg15 2.23, C78–Mg24 2.23"], "rise_from_its_starting_place_Å": 0.13, "bader_charges_e": {"Mg24": 1.68, "C71": -0.54, "C78": -0.72, "sum over the ligands": -1.61}, "gap_eV": {"r²SCAN+rVV10": 4.19, "HSE06-D3(BJ)": 4.77}, "band_edges_from_the_vacuum_eV": {"r²SCAN+rVV10": {"highest_filled": -5.77, "lowest_empty": -1.58}, "HSE06-D3(BJ)": {"highest_filled": -6.34, "lowest_empty": -1.57}}, "dipole_e_Å": 0.14, "positions_Å": "Mg15 12.74 -0.31 13.85; Mg23 7.01 3.97 14.00; Mg24 10.09 1.36 14.00; Cl48 10.02 1.99 11.58; Cl59 12.42 2.23 14.06; C71 8.09 1.78 14.72; C72 7.27 0.71 15.43; H73 7.66 1.98 13.71; H74 8.17 2.69 15.34; H75 7.60 0.61 16.47; H76 7.40 -0.27 14.96; H77 6.19 0.90 15.46; C78 10.62 -0.78 14.33; C79 10.42 -0.99 15.85; H80 9.62 -0.74 13.86; H81 10.95 -1.73 13.90; H82 10.05 -0.08 16.35; H83 11.37 -1.24 16.34; H84 9.71 -1.79 16.08"}, {"state": "C₂H₆", "formula": "C₂H₆", "bonded_neighbours_Å": {"H1": "C2 1.09"}, "bader_charges_e": {"H1": -0.02, "C2": 0.06}}, {"state": "HCl", "formula": "HCl", "bonded_neighbours_Å": {"H1": "Cl2 1.28"}, "bader_charges_e": {"H1": 0.29, "Cl2": -0.29}}, {"state": "the surface without its Mg atom and 2 Cl", "formula": "Mg₂₃Cl₄₆", "bonded_neighbours_Å": {"Cl46": "Mg20 2.39, Mg17 2.39", "Cl63": "Mg23 2.30, Mg17 2.50", "Cl57": "Mg15 2.29, Mg20 2.50", "Mg17": "Cl46 2.39, Cl63 2.50, Cl49 2.51, Cl56 2.58, Cl44 2.59, Cl32 2.61", "Mg23": "Cl63 2.30, Cl62 2.34, Cl56 2.39, Cl54 2.40", "Mg15": "Cl57 2.29, Cl59 2.34, Cl47 2.39, Cl58 2.40", "Cl56": "Mg23 2.39, Mg14 2.50, Mg17 2.58", "Mg14": "Cl44 2.46, Cl31 2.47, Cl40 2.47, Cl56 2.50, Cl41 2.53, Cl54 2.54"}, "gap_eV": {"r²SCAN+rVV10": 5.61, "HSE06-D3(BJ)": 6.21}, "dipole_e_Å": 0.23, "positions_Å": "Mg14 6.40 6.47 11.41; Mg15 13.34 -0.01 13.90; Mg17 9.42 4.27 11.63; Mg23 6.79 4.21 13.86; Cl46 9.98 1.95 11.47; Cl56 6.86 4.01 11.48; Cl57 12.39 2.07 14.11; Cl63 9.07 4.16 14.10"}, {"state": "Mg(C₂H₅)₂", "formula": "MgC₄H₁₀", "bonded_neighbours_Å": {"Mg1": "C2 2.10, C9 2.10"}, "bader_charges_e": {"Mg1": 1.54, "C2": -0.62, "C9": -0.62}, "homo_lumo_gap_eV": {"r²SCAN+rVV10": 4.12, "HSE06-D3(BJ)": 4.54}, "positions_Å": "Mg1 10.27 8.70 7.66; C2 12.27 8.47 8.28; C3 12.59 7.20 9.08; H4 12.92 8.50 7.39; H5 12.56 9.35 8.86; H6 12.37 6.29 8.52; H7 12.01 7.14 10.01; H8 13.65 7.14 9.38; C9 8.26 8.89 7.06; C10 7.40 7.62 7.16; H11 7.80 9.69 7.64; H12 8.24 9.26 6.02; H13 7.35 7.25 8.19; H14 6.37 7.79 6.83; H15 7.79 6.81 6.55"}, {"state": "MgCl₂", "formula": "MgCl₂", "bonded_neighbours_Å": {"Mg1": "Cl3 2.17, Cl2 2.17"}, "bader_charges_e": {"Mg1": 1.7, "Cl3": -0.85}}]}, "run_times": ["r²SCAN+rVV10 relaxation in our DFT code, with the learned potential PET-MAD choosing the steps, 11 runs (69 to 84 atoms): 32 to 154 s each on 16 vCPUs (AMD EPYC, Intel Xeon).", "r²SCAN+rVV10 single point in our DFT code, with a search for lower electronic states, 11 runs (69 to 84 atoms): 41 to 108 s each on 16 vCPUs (AMD EPYC, AMD EPYC 9R45, Intel Xeon, Intel Xeon 6975P-C).", "search for low forms with the learned potential PET-MAD and D3(BJ), 7 runs (69 to 84 atoms): 631 to 1,640 s each on 16 vCPUs (AMD EPYC, Intel Xeon).", "search for low forms with the learned potential PET-MAD and D3(BJ) (72 atoms): 711 s on 32 vCPUs (AMD EPYC).", "rev-vdW-DF2 single point in our DFT code, with a search for lower electronic states, 5 runs (69 to 84 atoms): 30 to 86 s each on 16 vCPUs (AMD EPYC).", "RPBE single point in our DFT code, with a search for lower electronic states, 5 runs (69 to 84 atoms): 20 to 62 s each on 16 vCPUs (AMD EPYC, Intel Xeon).", "HSE06-D3(BJ) single point in our DFT code, with a search for lower electronic states, 3 runs (69 to 72 atoms): 12 to 16 s each on one H200.", "ωB97M-V single point in our DFT code, with a search for lower electronic states, 3 runs (69 to 72 atoms): 26 to 29 s each on one H200.", "HSE06-D3(BJ) single point in our DFT code, with a search for lower electronic states (78 atoms): 754 s on 16 vCPUs (Intel Xeon).", "ωB97M-V single point in our DFT code, with a search for lower electronic states (78 atoms): 1,330 s on 16 vCPUs (Intel Xeon).", "HSE06-D3(BJ) single point in our DFT code, with a search for lower electronic states (84 atoms): 17 s on one H100.", "ωB97M-V single point in our DFT code, with a search for lower electronic states (84 atoms): 32 s on one H100.", "search for a molecule's low forms with the learned potential OrbMol-v2, 4 runs (2 to 15 atoms): 8 to 25 s each on 8 vCPUs (AMD EPYC, Intel Xeon).", "r²SCAN+rVV10 relaxation of a molecule in our DFT code, with the learned potential OrbMol-v2 choosing the steps, 4 runs (2 to 15 atoms): 13 to 77 s each on 16 vCPUs (AMD EPYC, Intel Xeon).", "r²SCAN+rVV10 single point of a molecule in our DFT code, with a search for lower electronic states, 4 runs (2 to 15 atoms): 36 to 74 s each on 8 vCPUs (AMD EPYC).", "rev-vdW-DF2 single point of a molecule in our DFT code, with a search for lower electronic states, 4 runs (2 to 15 atoms): 21 to 134 s each on 8 vCPUs (AMD EPYC, Intel Xeon).", "RPBE single point of a molecule in our DFT code, with a search for lower electronic states, 4 runs (2 to 15 atoms): 9 to 66 s each on 8 vCPUs (AMD EPYC, Intel Xeon).", "HSE06-D3(BJ) single point of a molecule in our DFT code, with a search for lower electronic states, 4 runs (2 to 15 atoms): 17 to 59 s each on 8 vCPUs (AMD EPYC).", "ωB97M-V single point of a molecule in our DFT code, with a search for lower electronic states, 3 runs (2 to 8 atoms): 52 to 65 s each on 8 vCPUs (AMD EPYC).", "a run of our DFT code that needed more memory (15 atoms): 40 s on 8 vCPUs (AMD EPYC).", "ωB97M-V single point of a molecule in our DFT code, with a search for lower electronic states (15 atoms): 253 s on 16 vCPUs (Intel Xeon).", "r²SCAN+rVV10 single point of the bulk crystal in our DFT code, with a search for lower electronic states (3 atoms): 4 s on 16 vCPUs (AMD EPYC).", "rev-vdW-DF2 single point of the bulk crystal in our DFT code, with a search for lower electronic states (3 atoms): 4 s on 16 vCPUs (AMD EPYC).", "RPBE single point of the bulk crystal in our DFT code, with a search for lower electronic states (3 atoms): 4 s on 16 vCPUs (AMD EPYC).", "HSE06-D3(BJ) single point of the bulk crystal in our DFT code, with a search for lower electronic states (3 atoms): 69 s on 16 vCPUs (AMD EPYC).", "ωB97M-V single point of the bulk crystal in our DFT code, with a search for lower electronic states (3 atoms): 16 s on one H200."]}